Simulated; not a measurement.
{"formula": "Hf2Mn2Si2C", "space_group": "C2/m", "property": "altermagnetism and spin splitting", "method": {"name": "r²SCAN", "program": "dft", "known_error": "Its classing of a given order agreed with a second analysis for all 137 antiferromagnets in our tests, so it is as sure as the calculated order and structure."}, "notes": ["The values leave out spin–orbit coupling.", "The remaining notes are on the crystal's structure and ground state.", "r²SCAN can give a metal moments that are too large, or that the real one lacks, and can choose the wrong order."], "structure": {"cell": {"a": 10.159, "b": 3.589, "c": 6.458, "beta": 125.12}, "sites": [["Hf", "4i", 0.4353, 0, 0.7109], ["Mn", "4i", 0.2075, 0, 0.0942], ["Si", "4i", 0.1406, 0, 0.6686], ["C", "2a", 0, 0, 0]], "relaxed_in": "r²SCAN", "starting_structure": "a calculated one from the Alexandria database"}, "values": {"is_altermagnet": false, "largest_spin_moment_within_a_sphere_μB": 1.62}, "ground_state": {"method": "r²SCAN", "program": "dft", "energy_above_hull_meV_per_atom": 118, "magnetic_order": "antiferromagnetic"}, "notes_on_the_results": {"notes": ["In the calculated order, spins are parallel out to 3.59 Å, and opposed in all of the Mn–Mn pairs at 3.65 Å and in all at 5.12 Å. The real crystal's pattern can be another.", "It isn't an altermagnet, since a translation takes one spin's atoms to the other's, which makes the two spins' bands the same at every k-point. None of the orders that were searched is one."]}}